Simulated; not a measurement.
{"title": "Electromigration: the electrons' wind on Hf as it jumps into a vacancy of HfAl", "method": "Plane-wave PAW DFT, at 570 eV with a Fermi–Dirac smearing of 0.1 eV and no spin–orbit coupling, in a cell of 128 sites at the cold lattice. r²SCAN relaxed this named jump's ends, from shaken starts, and its path, by a nudged elastic band of five images that also tried three routes to the side, and searched its start and top for lower electronic states. Other routes through the crystal weren't searched here. On a spline through that band, and with no further relaxation, 13 images (half of them by symmetry) gave self-consistent Hamiltonians on 4×4×4 k-points, which the program projected on s, p and d orbitals on 2×2×2. The highest energy is that of a parabola through the top three. The wind is from our own script, and not from that program. It sets each Hamiltonian into the infinite crystal, solves for the scattered waves at the Fermi level (broadened by 0.06 eV) to all orders, fills them as a current would with one relaxation time for all, and sums their work on the atom and its yielding neighbours. Between images it interpolates the Hamiltonians by a cubic, and takes more points of that wherever the force peaks. PBEsol, RPBE and LAK take the same path, scaled to each one's own volume of the crystal, and start from the same spin state. This is a jump in the bulk, whereas atoms in a thin line mostly move along its boundaries and faces. LAK's energies aren't given.", "our tests": "From cells of 64 sites to ones of 108 or 125, r²SCAN's K changed by 1 to 11% for the own atoms of Al, Cu and Mo, by 9 µΩ·cm (over half of a value near zero) for Rh's, and by 40% for Ni in NiAl. From about 100 sites to twice as many, it changed by 7% for that jump and by 4% for one of Al in CuAl2. Twice as many images changed it by 2% or less for Mn in Cu and Nb in Al3Nb, by 3 and 12 µΩ·cm (17% and nearly all, of values near zero) for Ir in IrAl and Rh in RhSi, and by 6 to 48% for Co in Cu, Rh, Ir, W and Co2Si, whose electronic state seems to switch on the way. A band of 11 images changed it by at most 5% in five crooked jumps, and twice the broadening raised Mo's by 11%. On unrelaxed jumps in PBEsol, a rough second route through the program's own linear response gave the force at the top within about 15% in Cu and Al and 35% in Mo. The single relaxation time is untested, and matters most where electrons and holes nearly cancel.", "lab check": "This method missed its lab check. Against 14 firmly measured effective charges times resistivities, nearly all in noble or simple metals, the main method had the wrong sign in 1 (sodium, whose cold cell distorted), and erred by a factor of 1.7 on average, with a wrong sign counted as tenfold. Against 14 less certain ones it had the wrong sign in 4, and the factor was 3.3. In transition metals its sign was wrong in 3 of 4. Most measurements include the direct force, and laboratories differ severalfold. We found none for Ru, Mo, Rh, Ir, W or a compound.", "host": {"formula": "HfAl", "structure": "CrB type", "space group": "Cmcm (63)", "a, b and c in r²SCAN, Å": [3.251, 10.82, 4.271]}, "jump": {"sites": "from the Hf site to another", "length, Å": 3.25, "in units of a, b and c": [1.0, 0.0, 0.0], "its path, in r²SCAN": "With its copies this jump leads only along chains."}, "result": {"about": "K is the current's work over the whole jump, divided by the jump's length, the charge e and the current density. It's negative where the atom is pushed along the electrons' flow, towards the anode, and K over the metal's resistivity is the wind's part of this jump's effective charge Z*. The field's direct force isn't in it. An element's measured Z* combines all the jumps that carry it through the crystal, and a solute's also has the flow of vacancies around it.", "the wind's coefficient K, in µΩ·cm, for a current along the jump": {"r²SCAN": 69, "PBEsol": 98, "RPBE": 78, "LAK": 48}, "K with the Fermi level 0.05 eV lower and higher, in r²SCAN": [82, 46], "direction": "As calculated, with the current along the jump, the wind pushes it against the electrons' flow in each method, and their range is 68% of their mean. K's real sign may be the opposite, since this method often had the wrong sign against the few, uncertain measurements in transition metals.", "the size of its mean force at 10 MA/cm², in r²SCAN, eV/µm": 0.069, "the highest energy over the start, with no current, eV": {"r²SCAN": 2.62, "PBEsol": 2.37, "RPBE": 2.31}, "rates": {"about": "The common logarithm of (kT/h) exp(−E/kT), per second, for this jump once the vacancy is there, with the highest energy as E. The prefactor is assumed, so it may be a power of ten or two off. In our tests, larger cells changed such barriers by up to 7%, or by up to about 2.5 powers of ten at 105 °C.", "105 °C": {"r²SCAN": -22.0, "PBEsol": -18.7, "RPBE": -17.9}, "400 °C": {"r²SCAN": -6.5, "PBEsol": -4.6, "RPBE": -4.1}}}, "along the path, in r²SCAN": {"the atom's progress along the jump at each image, Å": [-0.02, 0.08, 0.26, 0.57, 0.93, 1.29, 1.63, 1.96, 2.32, 2.69, 2.99, 3.17, 3.27], "energy at each image, eV": [0.0, 0.1, 0.41, 1.13, 2.04, 2.5, 2.62, 2.5, 2.04, 1.13, 0.41, 0.1, 0.0], "K in each stretch between images, µΩ·cm": [-748, -453, -52, 245, 229, 347, 347, 229, 245, -52, -453, -756], "its nearest atoms in r²SCAN, Å": {"at the start": ["2 Al at 2.86", "1 Al at 2.89", "1 Al at 2.91", "1 Al at 2.92", "1 Al at 3.00", "1 Al at 3.05", "1 Hf at 3.25", "2 Hf at 3.27", "2 Hf at 3.32"], "at the top": ["2 Al at 2.70", "1 Al at 2.84", "1 Al at 2.85", "2 Hf at 2.87", "1 Al at 2.97"]}, "the whole defect's resistivity, µΩ·cm per at.%": {"by our script, with Ziman's formula, along the jump": {"at the start": 18.4, "at the middle image": 23.7}, "at the start, as a mean over directions": {"by that formula": 45.2, "by the program's own solver, in r²SCAN": 42.9}}}, "series": ["The electrons' wind on the host atoms in conductors for wiring"], "structures, in r²SCAN": {"crystal": {"primitive vectors, Å": [[3.2514, 0.0, 0.0], [0.0, 0.0, 4.271], [1.6257, -5.4098, 0.0]], "atoms, Å": ["Hf 1.6257 -3.6478 1.0678", "Hf 3.2514 -1.762 3.2033", "Al 1.6257 -0.7598 1.0678", "Al 3.2514 -4.6501 3.2033"], "supercell, in primitive vectors": [[-1, 2, 2], [-1, -2, 2], [4, -2, 0]]}, "the jump's two sites, Å": [[1.6257, -3.6478, 1.0678], [4.8771, -3.6478, 1.0678]], "the atom and its nearest at the start, from its first site": ["Hf -0.022 -0.018 0", "Al -1.659 -1.001 -2.126", "Al -1.659 -1.001 2.127", "Al 0.031 2.872 -0.001", "Al 1.791 -0.968 2.075", "Al 1.792 -0.967 -2.075", "Al -1.678 -2.521 0", "Al 1.731 -2.517 0", "Hf -3.274 0.01 -0.001", "Hf -1.617 1.882 2.128", "Hf -1.618 1.882 -2.127", "Hf 1.606 1.897 2.169", "Hf 1.607 1.9 -2.17", "Hf 0.022 -3.489 -2.085", "Hf 0.023 -3.489 2.084", "Hf 0.018 0.003 4.225", "Hf 0.018 0.002 -4.224", "Al 3.25 2.851 0", "Al -3.255 2.898 0", "Al -0.001 4.402 2.138", "Al -0.001 4.401 -2.138"], "the atom and its nearest at the top, from its first site": ["Hf 1.627 0.42 0", "Al 1.628 -1.068 -2.257", "Al 1.624 -1.068 2.256", "Al 3.092 2.858 0.001", "Al 0.159 2.858 -0.001", "Hf 1.624 1.977 2.405", "Hf 1.627 1.978 -2.405", "Al 1.626 -2.551 0", "Al 4.677 -0.953 -2.061", "Al 4.677 -0.952 2.061", "Al -1.426 -0.952 -2.062", "Al -1.425 -0.952 2.061", "Hf 4.834 1.896 -2.094", "Hf 4.836 1.898 2.096", "Hf -1.583 1.897 2.095", "Hf -1.584 1.898 -2.096", "Al 4.801 -2.535 0", "Al -1.55 -2.535 0"]}, "run_times": ["r²SCAN relaxation of the perfect crystal (4 atoms): 24 s on 8 vCPUs (AMD EPYC).", "r²SCAN relaxations and nudged elastic band in the DFT code, in which at least one calculation stopped for want of memory (127 atoms): 4,798 s on 16 vCPUs (AMD EPYC).", "r²SCAN relaxations and nudged elastic band in the DFT code (127 atoms): 257 s on one H100.", "r²SCAN single points along a jump, with their models in local orbitals, in the DFT code (127 atoms): 2,697 s on 32 vCPUs (AMD EPYC).", "PBEsol stresses of the perfect crystal, for its volume, in the DFT code (4 atoms): 81 s on 8 vCPUs (AMD EPYC).", "PBEsol single points along a jump, with their models in local orbitals, in the DFT code (127 atoms): 2,669 s on 32 vCPUs (Intel Xeon).", "RPBE stresses of the perfect crystal, for its volume, in the DFT code (4 atoms): 79 s on 8 vCPUs (AMD EPYC).", "RPBE single points along a jump, with their models in local orbitals, in the DFT code (127 atoms): 4,647 s on 32 vCPUs (Intel Xeon).", "LAK stresses of the perfect crystal, for its volume, in the DFT code (4 atoms): 68 s on 8 vCPUs (AMD EPYC).", "LAK single points along a jump, with their models in local orbitals, in the DFT code (127 atoms): 5,578 s on 32 vCPUs (Intel Xeon).", "r²SCAN residual resistivity in the DFT code (127 atoms): 664 s on 16 vCPUs (AMD EPYC)."]}